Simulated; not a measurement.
{"material": "amorphous Hf₇₆Al₁₃La₁₁ oxynitride with 34% N", "family": "amorphous high-κ oxides", "design": {"base": "Hf", "second": "Al", "second_percent": 13, "third": "La", "third_percent": 11, "fourth": null, "fourth_percent": 0, "nitrogen": 34}, "nominal_atomic_percent": {"Al": 4.99, "Hf": 29.15, "La": 4.22, "N": 20.96, "O": 40.68}, "method": "One cell of this glass, which learned potentials quenched from the melt and DFT then relaxed. One cell's values scatter about the glass's. Springs kept the hot anions from pairing. So fast a quench leaves more disorder than a real glass has, and the composition may really crystallise or unmix. VASP then calculated the cells in r²SCAN+rVV10 at one k-point, without spin. A cell counts as relaxed if no force is over 0.15 eV/Å. A learned potential proposes how the ions follow a strain or a field, and directions in which it slides are pinned. That can leave one cell's modulus a fifth too high. The moduli are Voigt's averages, an upper bound. Neighbours are counted within 1.32 times the cation's usual distance to its three nearest anions, and their means are over the cations. The mean bond length averages each kind of bond's median. The formation energy is from the elements' crystals and molecules, whose runs had their own cutoff and k-meshes, with no correction. The electrons' responses are plain r²SCAN's. The spectrum is of independent electrons on a finer mesh, with the empty bands raised by HSE06's shift. Tauc's line is fitted where α is 30,000 to 200,000 per cm, and no gap is given where it ends well below the cells' lowest transitions. The index is at 633 nm, from ε∞ in a finite field, with that spectrum's dispersion.", "check_against_measurements": {"summary": "Against measurements on dense films and bulk glasses of oxides and oxynitrides, this method's mean error, and its root-mean-square error in a change, were: density 1% low and 5% (45 cases); Young's modulus 18% low and 21% (29 cases); index 1% high and 3% (34 cases); dielectric constant κ 3% low and 37% (76 cases); Tauc gap 13% low and 23% (31 cases, and 1 with no value). Over amorphous materials of all sorts, they were 1% high and 2% for 50 bond lengths, and 1% high and 13% for 53 coordination numbers. No formation energy or thermal conductivity was compared.", "properties": {"density": {"bar": "met", "least_change_taken_as_resolved": "12%"}, "Young's modulus": {"bar": "missed, with an error in a change of 21% (23% among films), against a bar of 11% and 64% for predicting no change", "least_change_taken_as_resolved": "26%"}, "refractive index": {"bar": "missed, with an error in a change of 4.1% among films, against a bar of 3.5% and 19% for predicting no change", "least_change_taken_as_resolved": "7%"}, "dielectric constant κ": {"bar": "missed, with an error in a change of 37% (45% among films), against a bar of 15% and 90% for predicting no change", "least_change_taken_as_resolved": "57%"}, "Tauc gap": {"bar": "missed, with an error in a change of 23%, against a bar of 9% and 39% for predicting no change", "least_change_taken_as_resolved": "26%"}, "mean bond length": {"bar": "missed, with an error in a change of 2.7% among films, against a bar of 2% and 22% for predicting no change", "least_change_taken_as_resolved": "4%"}, "mean coordination number": {"bar": "missed, with an error in a change of 13% (15% among films), against a bar of 10% and 69% for predicting no change", "least_change_taken_as_resolved": "17%"}}}, "atoms_in_the_cell": {"Al": 5, "Hf": 29, "La": 4, "N": 21, "O": 40}, "density_g_per_cm3": 8.532, "youngs_modulus_gpa": 137.249, "mean_coordination": 5.895, "mean_bond_length_angstrom": 2.155, "formation_energy_ev_per_atom": -2.908, "bulk_modulus_gpa": 130.878, "shear_modulus_gpa": 51.783, "failures": [], "structure_from_the_learned_potential": {"cubic_cell_side_angstrom": 10.977, "positions_angstrom": {"Al": [[1.824, 0.709, 6.483], [9.865, 7.811, 10.443], [4.489, 9.638, 6.601], [0.961, 6.843, 1.127], [2.627, 10.343, 4.2]], "Hf": [[3.605, 5.731, 0.704], [9.245, 7.228, 2.219], [8.124, 3.323, 8.017], [0.183, 2.087, 8.678], [10.197, 2.436, 5.552], [7.737, 9.768, 2.038], [6.98, 7.16, 10.542], [2.211, 7.177, 3.775], [4.552, 2.056, 6.71], [8.339, 8.554, 5.09], [4.114, 8.972, 1.716], [8.564, 1.854, 2.966], [1.14, 9.815, 10.766], [6.001, 6.539, 2.646], [4.009, 7.864, 9.578], [10.83, 10.419, 3.267], [5.436, 4.675, 8.857], [8.854, 4.702, 10.713], [10.939, 4.408, 2.296], [9.438, 6.42, 7.453], [0.855, 5.196, 9.727], [5.888, 6.454, 6.313], [7.146, 0.969, 5.62], [10.571, 1.444, 0.676], [6.024, 3.728, 0.788], [4.585, 4.106, 4.107], [5.338, 1.133, 2.595], [8.178, 4.932, 4.857], [1.933, 2.677, 3.613]], "La": [[2.168, 4.697, 6.487], [2.957, 2.33, 0.097], [9.35, 10.317, 8.16], [1.31, 8.484, 7.271]], "N": [[4.394, 4.235, 10.564], [9.597, 8.873, 3.454], [1.028, 2.637, 1.733], [10.022, 3.789, 9.286], [0.09, 3.643, 4.168], [10.39, 6.029, 0.341], [9.764, 0.844, 4.427], [4.814, 4.884, 2.13], [8.361, 8.444, 0.512], [7.125, 3.782, 9.848], [5.567, 6.739, 8.73], [7.326, 5.723, 0.97], [1.501, 9.073, 3.682], [5.072, 7.496, 0.531], [6.296, 5.377, 4.335], [9.183, 0.347, 1.749], [8.001, 6.718, 5.929], [8.659, 6.657, 9.317], [7.338, 8.028, 3.189], [10.89, 8.941, 9.366], [2.499, 6.59, 9.792]], "O": [[9.907, 8.285, 6.664], [1.657, 5.051, 0.856], [3.12, 9.461, 10.916], [9.74, 1.044, 9.831], [3.755, 2.432, 2.758], [0.901, 2.38, 6.745], [3.9, 10.641, 3.058], [9.389, 3.231, 1.353], [1.199, 0.906, 10.164], [9.101, 5.401, 3.163], [4.263, 5.4, 5.781], [6.675, 2.005, 7.343], [1.895, 6.885, 5.693], [3.126, 1.089, 7.595], [9.373, 4.443, 6.618], [5.49, 8.337, 5.999], [5.827, 10.193, 1.525], [3.205, 2.857, 5.376], [3.662, 9.033, 8.047], [5.171, 1.798, 0.687], [4.135, 3.685, 7.789], [9.339, 1.759, 7.366], [7.103, 0.36, 3.566], [0.427, 6.461, 2.814], [0.086, 8.377, 0.912], [2.898, 10.101, 5.896], [6.806, 4.671, 7.219], [7.944, 10.189, 6.18], [2.557, 7.396, 1.602], [0.517, 10.876, 7.37], [0.759, 10.883, 1.469], [1.672, 3.451, 9.267], [8.16, 2.835, 4.922], [1.598, 0.816, 4.547], [0.432, 6.067, 7.927], [5.542, 2.22, 4.744], [5.387, 0.121, 6.249], [6.804, 2.702, 2.402], [4.304, 7.655, 3.32], [2.57, 4.752, 3.778]]}}, "structure_relaxed_by_dft": {"cubic_cell_side_angstrom": 10.98, "positions_angstrom": {"Al": [[1.832, 0.698, 6.465], [9.867, 7.826, 10.435], [4.491, 9.636, 6.593], [0.957, 6.877, 1.137], [2.604, 10.325, 4.191]], "Hf": [[3.609, 5.735, 0.729], [9.249, 7.219, 2.194], [8.121, 3.327, 8.033], [0.218, 2.083, 8.669], [10.2, 2.407, 5.569], [7.739, 9.776, 2.048], [6.984, 7.162, 10.555], [2.218, 7.147, 3.786], [4.556, 2.051, 6.7], [8.335, 8.561, 5.112], [4.107, 8.962, 1.728], [8.565, 1.878, 2.973], [1.138, 9.845, 10.765], [6.035, 6.524, 2.665], [4.006, 7.879, 9.576], [10.817, 10.409, 3.254], [5.428, 4.695, 8.856], [8.866, 4.69, 10.747], [10.966, 4.43, 2.313], [9.428, 6.424, 7.454], [0.852, 5.214, 9.734], [5.909, 6.44, 6.298], [7.136, 0.967, 5.619], [10.565, 1.461, 0.678], [6.024, 3.709, 0.785], [4.593, 4.093, 4.099], [5.333, 1.106, 2.588], [8.21, 4.911, 4.846], [1.93, 2.675, 3.624]], "La": [[2.19, 4.682, 6.552], [2.948, 2.35, 0.12], [9.357, 10.323, 8.163], [1.31, 8.465, 7.263]], "N": [[4.409, 4.246, 10.57], [9.569, 8.875, 3.437], [1.041, 2.656, 1.726], [10.028, 3.763, 9.331], [0.057, 3.619, 4.165], [10.384, 6.065, 0.357], [9.747, 0.823, 4.433], [4.811, 4.878, 2.131], [8.365, 8.461, 0.507], [7.132, 3.821, 9.861], [5.58, 6.755, 8.728], [7.355, 5.748, 1.009], [1.485, 9.045, 3.682], [5.069, 7.487, 0.531], [6.318, 5.332, 4.329], [9.189, 0.369, 1.771], [8.008, 6.703, 5.901], [8.669, 6.661, 9.322], [7.324, 8.042, 3.185], [10.914, 8.933, 9.355], [2.505, 6.588, 9.736]], "O": [[9.894, 8.284, 6.645], [1.656, 5.072, 0.818], [3.107, 9.461, 10.94], [9.774, 1.001, 9.847], [3.755, 2.413, 2.766], [0.916, 2.384, 6.733], [3.876, 10.64, 3.053], [9.401, 3.24, 1.375], [1.227, 0.927, 10.164], [9.122, 5.405, 3.159], [4.261, 5.413, 5.741], [6.666, 2.033, 7.341], [1.891, 6.862, 5.706], [3.114, 1.106, 7.583], [9.368, 4.437, 6.628], [5.528, 8.342, 6.017], [5.823, 10.201, 1.538], [3.196, 2.86, 5.369], [3.665, 9.055, 8.045], [5.161, 1.793, 0.679], [4.144, 3.698, 7.765], [9.348, 1.769, 7.395], [7.102, 0.372, 3.572], [0.435, 6.478, 2.818], [0.089, 8.413, 0.913], [2.904, 10.103, 5.886], [6.82, 4.696, 7.24], [7.928, 10.191, 6.21], [2.565, 7.396, 1.597], [0.511, 10.895, 7.352], [0.758, 10.908, 1.46], [1.676, 3.485, 9.215], [8.16, 2.812, 4.936], [1.585, 0.805, 4.545], [0.407, 6.06, 7.927], [5.535, 2.216, 4.756], [5.384, 0.12, 6.263], [6.781, 2.69, 2.411], [4.296, 7.635, 3.319], [2.536, 4.746, 3.731]]}}, "run_times": ["melt and quench on the learned potential PET-MAD-S 1.6 (with VASP's single points, to correct its pressure), 6 runs (99 to 104 atoms): 6,214 to 6,660 s each on 4 vCPUs (AMD EPYC).", "r²SCAN+rVV10 relaxation in VASP, 6 runs (99 to 104 atoms): 515 to 2,769 s each on 16 vCPUs (AMD EPYC, Intel Xeon).", "r²SCAN response to a field in VASP, 4 runs (99 to 104 atoms): 2,716 to 4,007 s each on 16 vCPUs (AMD EPYC).", "r²SCAN+rVV10 force constants in VASP, 4 runs (99 to 104 atoms): 846 to 1,269 s each on 16 vCPUs (AMD EPYC, Intel Xeon).", "r²SCAN+rVV10 elastic constants in VASP, 6 runs (99 to 104 atoms): 1,096 to 4,616 s each on 16 vCPUs (AMD EPYC, Intel Xeon).", "HSE06 levels in VASP, 4 runs (99 to 104 atoms): 179 to 304 s each on 16 vCPUs (AMD EPYC, Intel Xeon).", "r²SCAN optical spectrum in VASP, 4 runs (99 to 104 atoms): 490 to 1,262 s each on 16 vCPUs (AMD EPYC)."]}